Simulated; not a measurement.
{"fragment": "BH3", "formula": "BH3", "covered_by": "B*, 4 in the cell, or 3.7 a nm²", "face": "Ir(211)", "about": "Part of a network of reactions for the thermal atomic layer deposition of Ir on itself. The slab was cut from the crystal at rev-vdW-DF2's lattice (a = 3.859 Å), and is 8.5 Å thick, with its lowest 50% of atoms held. It has (111) terraces three atoms wide, between (100) steps. In rev-vdW-DF2's tests of this slab with Cl, CO and an adatom, a finer k-mesh than the energies' moved an energy of adsorption by up to 0.008 eV (0.4%), a wider cell (where the site was the same) by 0.009 eV (0.5%), and more held layers by 0.02 eV (1.2%), where the percentages are of those energies' mean size.", "method": "Plane-wave PAW DFT in our DFT code. rev-vdW-DF2 made the structures and vibrations, from starts that learned potentials proposed, and r²SCAN+rVV10, optB88-vdW and RPBE are single points on those structures. optB88-vdW is close kin to rev-vdW-DF2, so their agreement shows little. RPBE has no dispersion, so it binds large fragments too weakly, to the slab and to each other. A star marks what is adsorbed. Energies are electronic, with no zero-point energy unless they say so. PET-MAD ran with D3 dispersion. The slab is Ir72, with its lowest 36 atoms held, in a cell of 1.09 nm² by 25 Å, with a dipole correction. Its k-mesh is 2×2 shifted for structures and 3×3 shifted for energies, which are extrapolated from a Gaussian smearing of 0.2 eV. Each energy had a search for lower electronic states. rev-vdW-DF2's also tested for a magnet, and the other methods have spin only where it found one. In a bond or a structure the slab's atoms are marked (s) and the layer's (l), and z is from the slab's highest atom under the layer alone. Atoms count as bonded within 1.22 times the sum of their covalent radii plus 0.1 Å, and hollows of different stacking aren't told apart. Wavenumbers are with the slab held still, so by the reduced mass the stretch of a bond to one of its atoms is too low, by up to about half where that atom is much the lighter. The layer is held still too, so the stretch of a heavy atom's bond to one of its light atoms can be several times too low. The layer serves as the surface. Its atoms stay near their places in the lowest arrangement found in which all touch the slab, and none of the slab's moves by over about 1.8 Å. Each energy is taken against that layer alone. Whatever the equation names is added to the whole layer. Whether such a layer would form, or last at a process's temperature, isn't tested here.", "the_layer_alone_in_rev-vdW-DF2": {"copies_by_their_bonds": {"B to 4 Ir": 4}}, "known_errors": ["Against 9 binding energies of H, O and small molecules on Ru, Rh and Ir, derived from measurements, the mean absolute error was 0.33 eV (29% of the mean size) in rev-vdW-DF2, 0.49 (43%) in r²SCAN+rVV10, 0.33 (29%) in optB88-vdW and 0.29 (25%) in RPBE. In rev-vdW-DF2, all of them were too strong. RPBE's error is mostly that of NH₃ and two alkanes, which it binds too weakly or not at all. In rev-vdW-DF2, 7 differences between them of over 0.2 eV (0.61 on average) were 25% off, and 100% had the right sign. So rev-vdW-DF2 missed our pass mark (0.2 eV and 25%, with differences under 50% off and 85% right in sign). Trends between faces are barely tested. No measured case had a halogen, a precursor or a large ligand, or was on Mo or a compound.", "That check is of clean faces. Among spectators only two values were checked, water's binding among O on Ru and CO's barrier to burning among O on Rh (with 0.44 of a layer, against the measured 0.5), and the mean absolute error was 0.18 eV (20% of the mean size) in rev-vdW-DF2, 0.33 (37%) in r²SCAN+rVV10, 0.18 (21%) in optB88-vdW and 0.27 (30%) in RPBE. These are too few for a pass.", "A lower arrangement may exist. A fragment that is no step's reactant has seldom had such a start.", "Of 161 random states and tops on covered faces, a search twice as long from another seed found one lower by over 0.1 eV for 29 (18%), by 1.12 eV at most, and only a higher one for 25. It found one for 1 of the 2 that had none.", "In 14 random cases with no spin in the narrower cells, VASP's r²SCAN+rVV10 gave the saddles' heights over their two ends within 0.008 eV of this program's on average (1.0% of their mean size), and 0.04 eV at worst."], "search": "The learned potential PET-MAD relaxed 32 starts, and then 16 changes to the lowest. Another learned potential relaxed the lowest again, with more starts. DFT relaxed 5 of the proposed structures.", "reaction": "BH3(g) → BH3*", "its_energy_eV": {"covered": {"rev-vdW-DF2": -3.03, "r²SCAN+rVV10": -3.41, "optB88-vdW": -2.78, "RPBE": -2.53, "range": "0.88 eV, 30% of their mean size (0.63 eV without RPBE)", "signs": "agree"}}, "in_rev-vdW-DF2": {"bonded": "B to 3 Ir; H to 1 Ir (×2)", "bonds_to_the_slab_Å": {"B1–Ir(s)": [2.18, 2.18, 2.18], "H3–Ir(s)": [1.66], "H4–Ir(s)": [1.66]}, "own_bonds_Å": {"B1–H2": 1.2}, "bader_charge_e": 0.1, "bader_charges_e": {"B1": 0.9, "H2": -0.53, "H3": -0.14, "H4": -0.14}, "work_function_eV": {"the_layer_alone": 5.62, "with_it": 5.45}, "wavenumbers_cm-1": "279 311 378 420 522 527 569 800 863 1938 1942 2539", "structure_Å": "B1 0.00 0.00 1.20; H2 -0.43 -0.53 2.19; H3 1.49 -0.10 1.65; H4 -0.40 1.44 1.65; Ir(s) -0.62 -0.75 -0.75; Ir(s) 1.84 0.09 0.04; Ir(s) -0.28 1.82 0.04"}, "notes": ["So that value says nothing of the layer's effect, and isn't given."], "doubts": ["Some of these results are doubtful; see the notes after them."], "notes_on_the_results": {"doubts": ["BH3* is 0.75 eV higher in rev-vdW-DF2 in the lowest pose found with no bond past the usual limit.", "In rev-vdW-DF2 1 of 5 starts of BH3* didn't stay as they were. The lowest of those became BH2* + H*, 0.76 eV above the given state, which may be short-lived."]}, "run_times": ["a search for a fragment's layers with the learned potential PET-MAD (98 atoms): 4,020 s on 16 vCPUs (AMD EPYC).", "anneals by molecular dynamics, and relaxations with a learned potential, and not DFT (76 atoms): 84 s on one shared H100.", "relaxations with a learned potential, and not DFT, 2 runs (76 to 80 atoms): 1 to 21 s each on one shared H100.", "rev-vdW-DF2 relaxation of a slab in our DFT code, 9 runs (76 to 80 atoms): 96 to 224 s each on 16 vCPUs (AMD EPYC, Intel Xeon).", "rev-vdW-DF2 single point on a slab in our DFT code, with a search for lower electronic states, 3 runs (76 to 80 atoms): 69 to 550 s each on 16 vCPUs (AMD EPYC, Intel Xeon).", "a search for a fragment's poses with the learned potential PET-MAD (80 atoms): 165 s on 16 vCPUs (AMD EPYC).", "r²SCAN+rVV10 single point on a slab in our DFT code, with a search for lower electronic states, 2 runs (76 to 80 atoms): 251 to 277 s each on 16 vCPUs (AMD EPYC).", "optB88-vdW single point on a slab in our DFT code, with a search for lower electronic states, 2 runs (76 to 80 atoms): 54 to 94 s each on 16 vCPUs (AMD EPYC).", "RPBE single point on a slab in our DFT code, with a search for lower electronic states, 2 runs (76 to 80 atoms): 86 to 95 s each on 16 vCPUs (AMD EPYC).", "rev-vdW-DF2 force constants of an adsorbate by finite differences in our DFT code (80 atoms): 599 s on 16 vCPUs (AMD EPYC)."]}